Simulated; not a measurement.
{"formula": "La2Fe2I", "space_group": "P6_3/mmc", "property": "Bader charges", "method": {"name": "r²SCAN+rVV10, with Bader's analysis of the density", "program": "our DFT code", "known_error": "In our tests on over 100 crystals, our DFT code's and VASP's mean charges of an element differed by 0.01 e in the median, and by about 0.3 e at most, in perchlorates, where our DFT code's match a calculation with all the electrons."}, "notes": ["A Bader charge is not an oxidation state: in a salt it's usually smaller, and in an alloy it also counts how the atoms share the space.", "Our own script averages the atoms' charges, and gives any maximum of the density on a bond between two like atoms of a non-metal or metalloid to those atoms.", "Electrons between the atoms, as in an electride, count as an atom's unless the density has a maximum there.", "The values leave out spin–orbit coupling.", "The remaining notes are on the crystal's structure and ground state.", "A non-collinear magnetic order, of which none was calculated, may be lower.", "r²SCAN+rVV10 can give a metal moments that are too large, or that the real one lacks, and can choose the wrong order.", "r²SCAN puts the magnetic metals Cr, Fe and Co too low in energy beside many of their compounds, so this crystal's energy above the hull may be too high."], "caution": "The crystal's structure or ground state is in some doubt; see the notes after the results.", "values": {"mean_charges_e": {"La": 1.29, "Fe": -0.89, "I": -0.81}, "mean_basin_volumes_Å3": {"La": 25.2, "Fe": 20.2, "I": 42.3}}, "structure": {"cell": {"a": 4.14, "c": 17.938}, "sites": [["La", "4e", 0, 0, 0.107], ["Fe", "4f", "1/3", "2/3", 0.5027], ["I", "2c", "1/3", "2/3", 0.25]], "relaxed_in": "r²SCAN+rVV10", "starting_structure": "a measured one from the Crystallography Open Database"}, "ground_state": {"method": "r²SCAN+rVV10", "program": "our DFT code", "energy_above_hull_meV_per_atom": 71, "magnetic_order": "antiferromagnetic"}, "notes_on_the_results": {"notes": ["The remaining notes are on the crystal's structure and ground state.", "In its magnetic order, a distortion strains the crystal by up to 0.8% and shifts atoms by up to 0.01 Å, which is averaged out in the structure that is given."]}, "run_times": {"this_property": ["Our DFT code, r²SCAN+rVV10 single point with Bader charges (20 atoms, 160 k-points, spin-polarised): 1.8 min on 16 vCPUs (AMD EPYC)."]}}